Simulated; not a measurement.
{"formula": "Gd3NbO7", "space_group": "Pc", "property": "altermagnetism and spin splitting", "method": {"name": "r²SCAN", "program": "dft", "known_error": "Its classing of a given order agreed with a second analysis for all 137 antiferromagnets in our tests, and r²SCAN overstated the largest splitting by 40% in the one metal that we set against photoemission (Yang et al., arXiv:2405.12575)."}, "notes": ["These values belong to the calculated collinear order, which may well not be the real one, and another order would have others.", "The remaining notes are on the crystal's structure and ground state.", "In a wide-gap oxide of Ti, V, Nb, Ta, Mo or W, the gap in r²SCAN is typically 0 to 15% below the measured edge of absorption, by our tests.", "r²SCAN can choose the wrong magnetic order, or give one to a crystal that really has none."], "caution": "Some of these results are doubtful; see the notes after them.", "structure": {"cell": {"a": 8.136, "b": 5.625, "c": 7.661, "beta": 117.95}, "sites": [["Gd", "2a", 0, -0.0044, 0], ["Gd", "2a", 0.216, 0.4768, 0.925], ["Gd", "2a", 0.4596, 0.0336, 0.3705], ["Nb", "2a", 0.6799, 0.4696, 0.7449], ["O", "2a", 0.1255, 0.1167, 0.8066], ["O", "2a", 0.2082, 0.2859, 0.185], ["O", "2a", 0.4048, 0.2482, 0.6321], ["O", "2a", 0.5115, 0.268, 0.1157], ["O", "2a", 0.6728, 0.349, 0.5101], ["O", "2a", 0.7404, 0.185, 0.9055], ["O", "2a", 0.9183, 0.3873, 0.3539]], "relaxed_in": "r²SCAN", "starting_structure": "a calculated one from the Alexandria database"}, "values": {"is_altermagnet": true, "largest_spin_moment_within_a_sphere_μB": 6.86, "wave_type": "d", "mean_splitting_in_the_top_1_eV_of_filled_states_eV": 0.022, "mean_splitting_in_the_bottom_1_eV_of_empty_states_eV": 0.008, "largest_splitting_in_those_filled_states_eV": 0.124, "is_clearly_below_other_sorts_of_order": false, "best_other_order_less_best_altermagnet_meV_per_magnetic_atom": 0.0}, "ground_state": {"method": "r²SCAN", "program": "dft", "energy_above_hull_meV_per_atom": 116, "magnetic_order": "antiferromagnetic", "kind_of_order_is_decided_in_this_method": false}, "notes_on_the_results": {"notes": ["In the calculated order, spins are opposed in all of the Gd1–Gd2 pairs at 3.42 Å and in all of the Gd1–Gd3 pairs at 3.48 Å. An element's sites are numbered as they come in the structure. The real crystal's pattern can be another.", "It is an altermagnet, of d-wave type. No translation or inversion takes one spin's atoms to the other's, but a glide reflection does. So the two spins' bands are split, with a sign that changes across two surfaces through Γ. Of the orders that were searched, the best that isn't an altermagnet lies within 0.5 meV per Gd of it, which is too close to rank. That compares the best order of each sort on the structure and k-points of the search's rougher runs, and so leaves out what each gains by relaxing. An order that alternates from cell to cell is no altermagnet. For each of the 7 distinct ways to double the cell, the one that is most like this order was also run, with no atom moved from this order's own relaxed structure. The lowest of those, which alternates across the (100) planes, lies within 0.5 meV per Gd of it, which is too close to rank. The energy that is given for the best other order counts the lowest of the doubled cells too.", "The splittings leave out spin–orbit coupling, and are between each band and the same band of the other spin at its k-point. A mean splitting is over a mesh of 251 k-points that is skewed to keep off the planes where symmetry allows no splitting. The largest splitting found in the top 1 eV of the filled states is 0.12 eV, between −0.18 and −0.05 eV from the valence top, at a point near k = (0.28, 0.18, 0.33). Bands are paired in order of energy, which understates a splitting where they cross. Here k is in the reciprocal axes of the conventional cell.", "The remaining notes are on the crystal's structure and ground state.", "The crystal's relaxation moved far from the starting structure.", "The crystal lies 116 meV per atom above another structure of this formula, one from the Materials Project in space group C222_1.", "The magnetic order is undecided, since the lowest states are too close to rank with confidence.", "The gap depends on the order: in r²SCAN and on the same k-points, another state, with a net moment of 7.0 μB per formula unit, has a gap that is 0.12 eV narrower."]}, "run_times": {"this_property": ["r²SCAN single point with band energies (22 atoms, 144 k-points, bands at 125 k-points, spin-polarised): 2.7 min on 16 vCPUs (Intel Xeon).", "r²SCAN single point, 8 runs (spin-polarised): from 83 s (22 atoms, 96 k-points) to 2.7 min (44 atoms, 48 k-points) on 16 vCPUs (Intel Xeon), summing to 16 min.", "Together these used 5.0 vCPU-hours."]}}